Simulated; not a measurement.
{"formula": "C13H16ClNOS", "space_group": "P-1", "property": "band gap", "method": {"name": "HSE06, without phonons or spin–orbit coupling, but for the values that name the coupling", "program": "dft", "known_error": "In our tests on crystals of molecules or rare-gas atoms, HSE06's gap was 2 to 4.6 eV narrower than our G₀W₀'s and 3.8 narrower than one measured band gap, though 0.3 above one edge of absorption."}, "notes": ["Coordinates of k are in the reciprocal axes of the conventional cell."], "structure": {"cell": {"a": 6.824, "b": 9.069, "c": 10.918, "alpha": 74.43, "beta": 75.54, "gamma": 88.06}, "sites": [["C", "2i", 0.0058, 0.1287, 0.1327], ["C", "2i", 0.0358, 0.7311, 0.945], ["C", "2i", 0.0858, 0.3285, 0.9289], ["C", "2i", 0.1693, 0.0473, 0.0835], ["C", "2i", 0.2289, 0.1021, 0.4019], ["C", "2i", 0.251, 0.2482, 0.8798], ["C", "2i", 0.2897, 0.5445, 0.6059], ["C", "2i", 0.2913, 0.1074, 0.9579], ["C", "2i", 0.3816, 0.3042, 0.742], ["C", "2i", 0.3767, 0.4972, 0.1714], ["C", "2i", 0.4374, 0.1435, 0.3061], ["C", "2i", 0.469, 0.7181, 0.6798], ["C", "2i", 0.496, 0.5674, 0.7363], ["H", "2i", 0.0503, 0.437, 0.8686], ["H", "2i", 0.0886, 0.9182, 0.7689], ["H", "2i", 0.1254, 0.1952, 0.381], ["H", "2i", 0.143, 0.1374, 0.5749], ["H", "2i", 0.1647, 0.668, 0.908], ["H", "2i", 0.1681, -0.0009, 0.3882], ["H", "2i", 0.1933, 0.4849, 0.5679], ["H", "2i", 0.1979, 0.9363, 0.1437], ["H", "2i", 0.3198, 0.2608, 0.6748], ["H", "2i", 0.253, 0.5601, 0.2175], ["H", "2i", 0.312, 0.4054, 0.1449], ["H", "2i", 0.418, 0.0438, 0.9186], ["H", "2i", 0.4212, 0.1627, 0.2058], ["H", "2i", 0.4647, 0.9534, 0.6745], ["H", "2i", 0.4642, 0.5771, 0.0819], ["H", "2i", 0.5372, 0.2667, 0.735], ["O", "2i", 0.2463, 0.0756, 0.5329], ["N", "2i", 0.3905, 0.4718, 0.6927], ["S", "2i", 0.3174, 0.7354, 0.5719], ["Cl", "2i", 0.0689, 0.7139, 0.368]], "relaxed_in": "r²SCAN+rVV10", "starting_structure": "a measured one from the Crystallography Open Database"}, "values": {"band_gap_eV": 4.45, "gap_type": "direct", "valence_top_at": "zone-boundary point k = (0.5, 0, 0.5)", "conduction_bottom_at": "zone-boundary point k = (0.5, 0, 0.5)", "least_direct_gap_eV": 4.45, "band_gap_with_spin_orbit_eV": 4.45}, "ground_state": {"method": "r²SCAN+rVV10", "program": "dft", "energy_above_hull_meV_per_atom": 170, "band_gap_eV": 3.49, "magnetic_order": "none"}, "notes_on_the_results": {"notes": ["Spin–orbit coupling doesn't change the gap in r²SCAN on this structure, and so is taken not to change HSE06's.", "The remaining notes are on the crystal's structure and ground state.", "Its volume ends 6% smaller than in the measured structure from which it began. The calculation leaves out thermal and zero-point expansion."]}, "run_times": {"this_property": ["HSE06 single point with band energies (66 atoms, 12 k-points, bands at 6 k-points): 49 s on 32 vCPUs (Intel Xeon).", "r²SCAN single point, 2 runs (66 atoms): 17 s (16 k-points) and 35 s (60 k-points) on 16 vCPUs (Intel Xeon).", "r²SCAN single point with band energies, 2 runs (66 atoms, 16 k-points): 12 s (bands at 9 k-points) and 29 s (bands at 82 k-points) on 16 vCPUs (Intel Xeon).", "r²SCAN+SOC single point with band energies (66 atoms, 16 k-points, with a search for the band edges over many further k-points): 47 s on 16 vCPUs (Intel Xeon).", "Together these used 63 vCPU-minutes.", "Of these, the runs added for a study of the band edges with spin–orbit coupling (methods run: r²SCAN, r²SCAN+SOC) used 37 vCPU-minutes.", "A calculation may also rest on runs that weren't added for it."]}}